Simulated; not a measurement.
{"formula": "CeRhIn5", "space_group": "P4/mmm", "property": "relaxed structure and ground state", "method": {"name": "revPBE", "program": "dft", "in_general": "The crystal is relaxed with density functional theory in a plane-wave PAW code, using revPBE, a GGA functional, with spin. DFT starts from a learned potential's guess (PET-MAD or PET-OMat) where that lies near the starting structure, and from the starting structure too where the guess goes far. A few collinear magnetic orders are tried wherever a moment survives, and the relaxation keeps the starting symmetry unless such an order lowers it. All this is at 0 K, for perfectly ordered crystals, without zero-point energy, spin–orbit coupling, a Hubbard U or long-range dispersion forces."}, "notes": ["Ce's 4f electrons are in the valence. Functionals often place such levels poorly, and we haven't tested revPBE on them."], "caution": "Some of these results are doubtful; see the notes after them.", "values": {"volume_Å3_per_atom": 24.62, "density_g_per_cm3": 7.87, "formation_energy_eV_per_atom": -0.429, "band_gap_eV": 0.0, "magnetic_order": "ferromagnetic", "net_spin_moment_μB_per_formula_unit": 0.88, "largest_atomic_spin_moment_μB": 0.76}, "structure": {"cell": {"a": 4.751, "c": 7.634}, "sites": [["Ce", "1a", 0, 0, 0], ["Rh", "1b", 0, 0, 0.5], ["In", "1c", 0.5, 0.5, 0], ["In", "4i", 0, 0.5, 0.3038]], "relaxed_in": "revPBE", "starting_structure": "a calculated one from the Materials Project", "before_relaxation": {"space_group": "P4/mmm", "cell": {"a": 4.696, "c": 7.536}, "sites": [["Ce", "1a", 0, 0, 0], ["Rh", "1b", 0, 0, 0.5], ["In", "1c", 0.5, 0.5, 0], ["In", "4i", 0, 0.5, 0.3048]]}}, "notes_on_the_results": {"notes": ["Relaxed CeRhIn₅: space group P4/mmm, 7 atoms in the primitive cell, 24.62 Å³ per atom, 7.87 g/cm³", "Neighbours: Ce has 12 In (8 at 3.32 and 4 at 3.36 Å). Rh has 8 In at 2.81 Å [cube]. In1 has 8 In at 3.32 Å and 4 Ce at 3.36 Å [cuboctahedron]. In2 has 2 Rh at 2.81 Å, 7 In (1 at 3.00, 2 at 3.32 and 4 at 3.36 Å) and 2 Ce at 3.32 Å. The shortest Ce–Rh distance is 3.82 Å.", "Formation energy: −0.429 eV per atom, from fcc Ce (space group Fm-3m), fcc Rh (space group Fm-3m) and tetragonal In (space group I4/mmm).", "Magnetism: undecided, since the lowest states are too close to rank with confidence. One has opposed spins and no net moment, and the results here are for another, which is ferromagnetic, with a net moment of 0.88 μB per formula unit (μ₀M = 0.060 T). The moments within atomic spheres, whose radii are about 0.4 of each atom's shortest bond and so grow with it, are Ce 0.76 μB.", "This is the lowest state found from eight collinear starts. On the structure relaxed from parallel spins, rougher runs with fewer k-points give the states these energies in meV per Ce, by the share of Ce–Ce pairs that are opposed: parallel, 0; all at 4.75 Å and none at 7.63 Å, +4.4; half at 4.75 Å and none at 7.63 Å, +5.5; 3/4 at 4.75 Å and all at 7.63 Å, +6.1. With the full k-points, and relaxed only where that promised a gain, the best other state lies 0.2 meV per Ce higher. The list leaves out further states, from +7.8 up.", "Band gap (revPBE): none, so it is a metal. The density of states at the Fermi level, averaged over about 0.1 eV, is 1.01 per eV per atom. Its spin polarisation is 55%, in favour of the majority spin."]}, "run_times": {"this_calculation": ["revPBE single point, 11 runs: from 4 s (7 atoms, 192 k-points, light settings) to 3.6 min (14 atoms, 96 k-points, spin-polarised, light settings) on 4 vCPUs (Intel Xeon), summing to 17 min.", "revPBE single point, 9 runs (spin-polarised): from 13 s (7 atoms, 192 k-points, light settings) to 5.0 min (28 atoms, 64 k-points, light settings) on 16 vCPUs, summing to 12 min.", "revPBE relaxation (7 atoms, 256 k-points, spin-polarised, 6 steps): 3.8 min on 4 vCPUs (Intel Xeon).", "revPBE single point with band energies (7 atoms, 512 k-points, bands at 144 k-points, spin-polarised): 45 s on 16 vCPUs (Intel Xeon).", "Together these used 4.7 vCPU-hours."]}}